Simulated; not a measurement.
{"formula": "YScCu2Si2", "space_group": "P-3m1", "property": "band gap", "method": {"name": "HSE06, without phonons or spin–orbit coupling", "program": "dft", "known_error": "In our tests HSE06 closed several narrow gaps, of up to 0.3 eV, and an optical one of 0.75 eV. A zero can also be false where the real crystal has a lower symmetry."}, "structure": {"cell": {"a": 4.076, "c": 7.153}, "sites": [["Y", "1a", 0, 0, 0], ["Sc", "1b", 0, 0, 0.5], ["Cu", "2d", "1/3", "2/3", 0.2816], ["Si", "2d", "1/3", "2/3", 0.7326]], "relaxed_in": "r²SCAN", "starting_structure": "a calculated one from the Alexandria database"}, "values": {"band_gap_eV": 0.0}, "ground_state": {"method": "r²SCAN", "program": "dft", "energy_above_hull_meV_per_atom": 14, "band_gap_eV": 0.0, "magnetic_order": "none"}, "run_times": {"this_property": ["HSE06 single point with band energies (6 atoms, 196 k-points, bands at 6 k-points): 17 s on 16 vCPUs (AMD EPYC)."]}}